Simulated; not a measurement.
{"formula": "RbSb(CO3)2", "space_group": "C2/c", "property": "Bader charges", "method": {"name": "r²SCAN, with Bader's analysis of the density", "program": "our DFT code", "known_error": "In our tests on over 100 crystals, our DFT code's and VASP's mean charges of an element differed by 0.01 e in the median, and by about 0.3 e at most, in perchlorates, where our DFT code's match a calculation with all the electrons."}, "notes": ["Sites are numbered by element in the order of the structure's list, and are given only where an element's atoms differ by 0.05 e or more.", "A Bader charge is not an oxidation state: in a salt it's usually smaller, and in an alloy it also counts how the atoms share the space.", "Our own script averages the atoms' charges, and gives any maximum of the density on a bond between two like atoms of a non-metal or metalloid to those atoms.", "The values leave out spin–orbit coupling.", "The remaining notes are on the crystal's structure and ground state.", "The gap in r²SCAN is typically 20 to 30% too narrow, by our tests."], "structure": {"cell": {"a": 9.204, "b": 10.148, "c": 7.465, "beta": 115}, "sites": [["Rb", "4e", 0, 0.1292, 0.25], ["Sb", "4e", 0, 0.5712, 0.25], ["C", "8f", 0.2155, 0.3918, 0.2818], ["O", "8f", 0.0719, 0.4076, 0.1278], ["O", "8f", 0.1986, 0.2044, 0.6991], ["O", "8f", 0.246, 0.4885, 0.4082]], "relaxed_in": "r²SCAN", "starting_structure": "a calculated one from the Alexandria database"}, "values": {"mean_charges_e": {"Rb": 0.91, "Sb": 2.07, "C": 2.31, "O": -1.27}, "charges_of_unlike_sites_e": {"O1": -1.24, "O2": -1.3, "O3": -1.26}, "mean_basin_volumes_Å3": {"Rb": 27.1, "Sb": 19.5, "C": 3.3, "O": 16.5}}, "ground_state": {"method": "r²SCAN", "program": "our DFT code", "energy_above_hull_meV_per_atom": 18, "magnetic_order": "none"}, "notes_on_the_results": {"notes": ["The basins leave out 4% of the cell, where the density is under 0.001 electrons per bohr³."]}, "run_times": {"this_property": ["Our DFT code, r²SCAN single point with Bader charges (20 atoms, 128 k-points): 17 s on 16 vCPUs (Intel Xeon)."]}}